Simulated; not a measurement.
{"material": "amorphous Mg₀.₇Er₀.₃O₁.₁₅ on GaN", "family": "amorphous insulators on GaN and silicon carbide", "design": {"channel": "GaN", "host": "Mg", "guest": "Er", "share": 0.3, "nitrogen": 0}, "what": "one cell of amorphous Mg₀.₇Er₀.₃O₁.₁₅", "formula": "Er16Mg38O62", "method": "Quenched from the melt with the learned potential PET-MAD, which also gave the vibrations, and relaxed with its cell in r²SCAN (our DFT code). The gap with vibrations is from one snapshot, so its difference from the gap at rest is noisy. A gap is at Γ. It passes over one filled level for every 20 anions, and up to as many empty ones that are spread over fewer than ten atoms. The optical permittivity is from r²SCAN in VASP.", "check_against_measurements": {"summary": "Barriers for holes were compared with 18 photoemission values from three groups, mostly of simple oxides on GaN. A change of insulator within one group's values was 0.63 eV off, against 1.03 eV for predicting no change, but among the metal oxides alone it was hardly better than predicting no change. Barriers for electrons failed the same check (1.6 eV off, no better than no change), and oxynitrides, the interface's own dipole and the other properties are unchecked.", "properties": {"barrier for holes": {"bar": "missed, with an error in a change of 0.63 eV, where 0.5 was allowed and predicting no change gives 1.03", "least_change_taken_as_resolved": "0.65 eV"}}, "failed": {"barrier for electrons": "an error in a change of 1.63 eV, against a bar of 0.50 and 1.60 for predicting no change"}}, "known_limit": "Against 12 measured cases on GaN and SiC, ten of this method's conduction edges were within about 0.8 eV, as often high as low. MgO's was about 3 eV too low, and that of an oxide of Al and Ti 1.5 eV too high. So a change in the barrier for electrons between insulators was no better than predicting none. Where our DFT code holds a lanthanide's 4f shell in the core, it uses pslibrary's PAW files with an added f projector. That projector was set by agreement with VASP, so a repeat in VASP isn't wholly independent.", "caveats": ["The learned potential treated Er as Y. DFT has Er with its 4f shell in the core, so the edges leave out any 4f levels.", "By our own rule, a cell is partly crystallised if its cations' strongest Bragg peak is over half a perfect crystal's. Glassy ones have 0.15 to 0.4 of it, and some lie between.", "The hybrid's gaps of these glasses can miss those of real films by about 2 eV either way. Silica's is 9.9 eV against a measured 8.9 (Afanas'ev and Stesmans, 2000), and MgO's barriers on GaN are 2.3 eV for holes and 0.1 for electrons, against a measured 1.2 and 2.8 (Supardan and colleagues, 2019)."], "quench_ps": 14.1, "partly_crystallised": false, "density_g_cm3": 5.217, "optical_permittivity_zz": 3.218, "gap_ev": {"r2scan": 3.572, "hse06": 4.543, "dielectric_dependent_pbe0": 5.834, "dielectric_dependent_pbe0_with_vibrations": 5.504}, "cations": {"Er": {"anions_around": 5.938, "median_bond_angstrom": 2.244}, "Mg": {"anions_around": 4.579, "median_bond_angstrom": 2.013}}, "largest_force_left_ev_angstrom": 0.327, "structure_from_learned_potential": {"lattice_angstrom": [[11.434, 0.0, 0.0], [0.0, 11.434, 0.0], [0.0, 0.0, 11.434]], "sites_fractional": [["O", 0.384, 0.5866, 0.6677], ["O", 0.8078, 0.8993, 0.5214], ["Mg", 0.0678, 0.3437, 0.6876], ["O", 0.8205, 0.8749, 0.7948], ["Mg", 0.7717, 0.0484, 0.1272], ["Mg", 0.0056, 0.5041, 0.2954], ["Er", 0.5192, 0.2552, 0.7713], ["Mg", 0.9341, 0.6502, 0.4825], ["O", 0.2566, 0.6907, 0.8704], ["Mg", 0.201, 0.8504, 0.923], ["O", 0.2402, 0.9079, 0.3157], ["Mg", 0.1397, 0.3567, 0.9898], ["Mg", 0.969, 0.9673, 0.8452], ["O", 0.2214, 0.5061, 0.9936], ["Er", 0.2745, 0.4981, 0.8014], ["Mg", 0.8272, 0.7137, 0.8718], ["Er", 0.0848, 0.6503, 0.0043], ["O", 0.989, 0.8675, 0.2273], ["O", 0.4527, 0.8011, 0.0782], ["Er", 0.6641, 0.8093, 0.4048], ["O", 0.8367, 0.725, 0.3652], ["Er", 0.7977, 0.0826, 0.4433], ["Mg", 0.5188, 0.0288, 0.6215], ["Mg", 0.3501, 0.6694, 0.0302], ["O", 0.0641, 0.7568, 0.4624], ["O", 0.2453, 0.1823, 0.3302], ["Mg", 0.3411, 0.8911, 0.1747], ["Mg", 0.1249, 0.2517, 0.2288], ["O", 0.2181, 0.7796, 0.0955], ["O", 0.6815, 0.2117, 0.8588], ["O", 0.5052, 0.7996, 0.8388], ["O", 0.6897, 0.6465, 0.7807], ["O", 0.9093, 0.4069, 0.7336], ["Er", 0.839, 0.753, 0.1786], ["O", 0.1528, 0.5601, 0.35], ["O", 0.3919, 0.1558, 0.8682], ["O", 0.9873, 0.3375, 0.2729], ["O", 0.7193, 0.4361, 0.9663], ["O", 0.3507, 0.6883, 0.3816], ["Mg", 0.5806, 0.2172, 0.4651], ["Mg", 0.9424, 0.872, 0.3977], ["Mg", 0.1301, 0.0366, 0.3202], ["Mg", 0.6488, 0.2882, 0.2441], ["Mg", 0.9862, 0.5634, 0.7245], ["O", 0.7257, 0.2669, 0.3946], ["O", 0.6442, 0.4154, 0.691], ["O", 0.5221, 0.298, 0.1219], ["O", 0.4441, 0.4097, 0.8512], ["Mg", 0.0188, 0.0997, 0.5877], ["O", 0.8895, 0.6716, 0.6426], ["Mg", 0.4808, 0.7034, 0.2341], ["Er", 0.2989, 0.2351, 0.4996], ["Mg", 0.7463, 0.5592, 0.6425], ["O", 0.6266, 0.0079, 0.0411], ["O", 0.646, 0.5964, 0.4999], ["O", 0.4966, 0.8709, 0.3013], ["O", 0.9027, 0.1306, 0.7904], ["O", 0.7417, 0.4466, 0.2183], ["Mg", 0.876, 0.4382, 0.9037], ["Er", 0.1397, 0.7441, 0.2788], ["O", 0.3711, 0.0452, 0.1104], ["Mg", 0.8683, 0.3444, 0.1491], ["O", 0.8798, 0.0233, 0.0013], ["Mg", 0.3158, 0.5266, 0.3197], ["O", 0.1745, 0.3248, 0.8258], ["O", 0.3432, 0.4336, 0.4587], ["O", 0.9917, 0.626, 0.1701], ["O", 0.5474, 0.8704, 0.5537], ["Mg", 0.3679, 0.7501, 0.75], ["O", 0.8906, 0.4997, 0.4295], ["O", 0.0517, 0.9561, 0.6842], ["O", 0.9509, 0.5927, 0.8862], ["Mg", 0.7381, 0.5571, 0.353], ["Er", 0.374, 0.872, 0.4507], ["O", 0.2848, 0.7879, 0.6028], ["O", 0.0898, 0.0948, 0.1653], ["Er", 0.2264, 0.6217, 0.5293], ["O", 0.113, 0.079, 0.9317], ["O", 0.6497, 0.6736, 0.2463], ["O", 0.9054, 0.2219, 0.5452], ["Mg", 0.5799, 0.7389, 0.9807], ["Mg", 0.6613, 0.2785, 0.0118], ["Er", 0.4662, 0.9801, 0.9302], ["Mg", 0.0201, 0.9596, 0.0838], ["Er", 0.7913, 0.2537, 0.6967], ["Er", 0.4044, 0.4209, 0.0485], ["Er", 0.6469, 0.8273, 0.7156], ["O", 0.6618, 0.1251, 0.5811], ["O", 0.4688, 0.2755, 0.5829], ["O", 0.7618, 0.215, 0.134], ["Mg", 0.5634, 0.0052, 0.2164], ["Er", 0.5004, 0.4822, 0.5645], ["O", 0.1327, 0.5092, 0.6612], ["O", 0.1506, 0.209, 0.6174], ["Mg", 0.7351, 0.0412, 0.8795], ["O", 0.5218, 0.5778, 0.9948], ["O", 0.3844, 0.5644, 0.1748], ["Mg", 0.2166, 0.9254, 0.6567], ["Mg", 0.3918, 0.1921, 0.21], ["O", 0.3417, 0.041, 0.5773], ["Er", 0.2254, 0.1364, 0.7897], ["Mg", 0.958, 0.1712, 0.9517], ["O", 0.7341, 0.9667, 0.2812], ["O", 0.0335, 0.8353, 0.9507], ["Mg", 0.2233, 0.1158, 0.0598], ["Mg", 0.9161, 0.8461, 0.646], ["O", 0.25, 0.2833, 0.104], ["O", 0.523, 0.1538, 0.3163], ["Mg", 0.8822, 0.3331, 0.4155], ["Mg", 0.6035, 0.5094, 0.852], ["Mg", 0.6736, 0.5491, 0.095], ["O", 0.9947, 0.0334, 0.4281], ["O", 0.291, 0.9394, 0.8141], ["O", 0.5878, 0.0068, 0.7785], ["O", 0.9704, 0.3344, 0.0063], ["O", 0.7444, 0.7054, 0.0216]]}, "structure_after_r2scan": {"lattice_angstrom": [[11.257, -0.134, -0.242], [-0.134, 11.159, 0.206], [-0.242, 0.206, 11.645]], "sites_fractional": [["O", 0.3597, 0.5968, 0.6858], ["O", 0.8448, 0.9641, 0.5121], ["Mg", 0.0449, 0.3288, 0.6798], ["O", 0.8025, 0.883, 0.7903], ["Mg", 0.7731, 0.0342, 0.1221], ["Mg", 0.027, 0.4946, 0.3035], ["Er", 0.51, 0.2756, 0.8018], ["Mg", 0.9353, 0.651, 0.4848], ["O", 0.2314, 0.7109, 0.8649], ["Mg", 0.1602, 0.8798, 0.8494], ["O", 0.259, 0.8816, 0.3228], ["Mg", 0.1229, 0.3537, 0.9788], ["Mg", 0.9687, 0.0036, 0.8449], ["O", 0.2169, 0.5102, 0.9889], ["Er", 0.2548, 0.4993, 0.8065], ["Mg", 0.8669, 0.7574, 0.9007], ["Er", 0.0929, 0.6552, 0.0108], ["O", 0.9984, 0.8739, 0.2226], ["O", 0.456, 0.819, 0.0777], ["Er", 0.6678, 0.7713, 0.3955], ["O", 0.8519, 0.7441, 0.3712], ["Er", 0.6942, 0.0685, 0.4415], ["Mg", 0.488, 0.0577, 0.6386], ["Mg", 0.3541, 0.6986, 0.9994], ["O", 0.076, 0.7602, 0.4732], ["O", 0.2788, 0.1918, 0.3223], ["Mg", 0.3375, 0.876, 0.1775], ["Mg", 0.1447, 0.2462, 0.2213], ["O", 0.2265, 0.7508, 0.1173], ["O", 0.6912, 0.2125, 0.8753], ["O", 0.5006, 0.776, 0.8512], ["O", 0.625, 0.6283, 0.7201], ["O", 0.8684, 0.4304, 0.7288], ["Er", 0.8444, 0.7572, 0.1875], ["O", 0.1752, 0.5568, 0.3716], ["O", 0.3878, 0.1648, 0.9084], ["O", 0.0034, 0.3243, 0.2769], ["O", 0.6903, 0.4565, 0.9496], ["O", 0.3929, 0.6469, 0.4561], ["Mg", 0.5807, 0.3027, 0.5089], ["Mg", 0.944, 0.9063, 0.3858], ["Mg", 0.1802, 0.0335, 0.3163], ["Mg", 0.6589, 0.2669, 0.243], ["Mg", 0.9759, 0.5758, 0.7279], ["O", 0.7178, 0.2749, 0.4037], ["O", 0.6205, 0.3867, 0.6536], ["O", 0.5226, 0.2951, 0.1295], ["O", 0.4325, 0.4303, 0.869], ["Mg", 0.0053, 0.0973, 0.5738], ["O", 0.8764, 0.683, 0.635], ["Mg", 0.4962, 0.674, 0.2004], ["Er", 0.2999, 0.2146, 0.5058], ["Mg", 0.7476, 0.5445, 0.6401], ["O", 0.6356, 0.9674, 0.0248], ["O", 0.6643, 0.5874, 0.4815], ["O", 0.5014, 0.8254, 0.299], ["O", 0.9085, 0.1577, 0.7908], ["O", 0.7491, 0.4295, 0.2028], ["Mg", 0.8517, 0.4598, 0.8978], ["Er", 0.132, 0.7396, 0.2806], ["O", 0.3853, 0.0356, 0.1205], ["Mg", 0.883, 0.3401, 0.1521], ["O", 0.8789, 0.027, 0.9937], ["Mg", 0.3443, 0.5056, 0.3616], ["O", 0.1608, 0.3217, 0.8214], ["O", 0.4242, 0.3833, 0.4746], ["O", 0.9986, 0.623, 0.1784], ["O", 0.5872, 0.8815, 0.537], ["Mg", 0.3486, 0.7738, 0.7525], ["O", 0.9031, 0.4961, 0.4184], ["O", 0.0483, 0.9433, 0.6963], ["O", 0.9496, 0.6052, 0.8857], ["Mg", 0.7424, 0.5236, 0.3435], ["Er", 0.401, 0.8589, 0.4543], ["O", 0.2848, 0.808, 0.5967], ["O", 0.1229, 0.0855, 0.1618], ["Er", 0.2191, 0.6331, 0.5449], ["O", 0.1355, 0.0469, 0.9227], ["O", 0.6698, 0.656, 0.2372], ["O", 0.917, 0.2469, 0.5657], ["Mg", 0.5984, 0.7799, 0.0], ["Mg", 0.6548, 0.2969, 0.0197], ["Er", 0.4517, 0.9816, 0.9319], ["Mg", 0.0356, 0.9682, 0.0711], ["Er", 0.7788, 0.2544, 0.6889], ["Er", 0.3905, 0.4241, 0.0681], ["Er", 0.6286, 0.8249, 0.7186], ["O", 0.6303, 0.15, 0.5873], ["O", 0.3957, 0.2041, 0.6757], ["O", 0.7716, 0.2071, 0.1194], ["Mg", 0.5615, 0.9576, 0.1919], ["Er", 0.5017, 0.5428, 0.5811], ["O", 0.1138, 0.5134, 0.6612], ["O", 0.1501, 0.2016, 0.615], ["Mg", 0.7184, 0.0254, 0.881], ["O", 0.5136, 0.6017, 0.0288], ["O", 0.396, 0.5311, 0.2134], ["Mg", 0.1481, 0.902, 0.5546], ["Mg", 0.4212, 0.1713, 0.2227], ["O", 0.368, 0.0372, 0.5128], ["Er", 0.2386, 0.1416, 0.7809], ["Mg", 0.8737, 0.1989, 0.9506], ["O", 0.7404, 0.9267, 0.2571], ["O", 0.0204, 0.8344, 0.9492], ["Mg", 0.2476, 0.1216, 0.044], ["Mg", 0.8967, 0.86, 0.6461], ["O", 0.2419, 0.2908, 0.0904], ["O", 0.5713, 0.1053, 0.2934], ["Mg", 0.891, 0.3219, 0.4172], ["Mg", 0.5617, 0.56, 0.8679], ["Mg", 0.6809, 0.5519, 0.0911], ["O", 0.0752, 0.0198, 0.444], ["O", 0.3126, 0.9474, 0.8002], ["O", 0.5715, 0.0008, 0.7819], ["O", 0.9506, 0.3496, 0.9991], ["O", 0.7564, 0.7129, 0.0195]]}, "run_times": ["r²SCAN and HSE06 on the channel's crystal in our DFT code (4 atoms): 11 s on 16 vCPUs (Intel Xeon).", "melt, quench and vibrations of the glass with PET-MAD, 6 runs (116 atoms): 2,116 to 2,532 s each on 4 vCPUs (AMD EPYC).", "r²SCAN relaxation of the glass in our DFT code, 6 runs (116 atoms): 96 to 705 s each on 16 vCPUs (AMD EPYC).", "levels of the glass in our DFT code, once with HSE06 and twice with dielectric-dependent PBE0, 6 runs (116 atoms): 273 to 494 s each on 16 vCPUs (AMD EPYC).", "melt and quench of the insulator on the channel with PET-MAD, 10 runs (306 atoms): 1,320 to 2,183 s each on 16 vCPUs (AMD EPYC).", "r²SCAN relaxation of the stack in our DFT code, 10 runs (396 atoms): 526 to 1,366 s each on 16 vCPUs (AMD EPYC, Intel Xeon)."]}